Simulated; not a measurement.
{"formula": "Mn2(SO4)3", "space_group": "C2/c", "property": "Bader charges", "method": {"name": "r²SCAN+U (U = 1.7 eV on Mn), with Bader's analysis of the density", "program": "our DFT code", "known_error": "In our tests on over 100 crystals, our DFT code's and VASP's mean charges of an element differed by 0.01 e in the median, and by about 0.3 e at most, in perchlorates, where our DFT code's match a calculation with all the electrons."}, "notes": ["Sites are numbered by element in the order of the structure's list, and are given only where an element's atoms differ by 0.05 e or more.", "A Bader charge is not an oxidation state: in a salt it's usually smaller, and in an alloy it also counts how the atoms share the space.", "Our own script averages the atoms' charges, and gives any maximum of the density on a bond between two like atoms of a non-metal or metalloid to those atoms.", "The remaining notes are on the crystal's structure and ground state.", "In our tests on oxides, the gap in r²SCAN with a U missed measured ones by 0.5 eV on average, and was about as often too wide as too narrow.", "r²SCAN+U can choose the wrong magnetic order, or give one to a crystal that really has none."], "caution": "The crystal's structure or ground state is in some doubt; see the notes after the results.", "values": {"mean_charges_e": {"Mn": 1.96, "S": 4.1, "O": -1.35}, "charges_of_unlike_sites_e": {"S1": 4.15, "S2": 4.07, "O1": -1.34, "O2": -1.41, "O3": -1.35, "O4": -1.35, "O5": -1.31, "O6": -1.34}, "mean_basin_volumes_Å3": {"Mn": 8.7, "S": 3.5, "O": 15.2}}, "structure": {"cell": {"a": 13.095, "b": 8.308, "c": 9.038, "beta": 120.29}, "sites": [["Mn", "8f", 0.1183, 0.2501, 0.0386], ["S", "4e", 0, 0.0288, 0.25], ["S", "8f", 0.1455, 0.3933, 0.6616], ["O", "8f", 0.02, 0.367, 0.6191], ["O", "8f", 0.0573, 0.1248, 0.1782], ["O", "8f", 0.0936, 0.0747, 0.8853], ["O", "8f", 0.1712, 0.3277, 0.5393], ["O", "8f", 0.1689, 0.4292, 0.1915], ["O", "8f", 0.2175, 0.3244, 0.8399]], "relaxed_in": "r²SCAN+U (U = 1.7 eV on Mn)", "starting_structure": "a calculated one from the Alexandria database"}, "ground_state": {"method": "r²SCAN+U", "program": "our DFT code", "energy_above_hull_meV_per_atom": 42, "magnetic_order": "ferromagnetic"}, "notes_on_the_results": {"notes": ["The remaining notes are on the crystal's structure and ground state.", "The crystal lies 42 meV per atom above another structure of this formula, one from the Materials Project in space group P2_1/c.", "The gap depends on the magnetic order: on the k-points of the final runs in r²SCAN+U, an order with opposed spins at +3.0 meV per Mn has a gap about 0.4 eV wider than the given order's."]}, "run_times": {"this_property": ["Our DFT code, r²SCAN+U single point with Bader charges (34 atoms, 96 k-points, spin-polarised): 59 s on 16 vCPUs (AMD EPYC)."]}}